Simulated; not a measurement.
{"formula": "Ga2AlTe3", "space_group": "C2/m", "property": "orbital make-up of the electronic states", "method": {"name": "r²SCAN+rVV10, with Löwdin's projections of the states", "program": "our DFT code", "known_error": "In our tests on 61 crystals, our DFT code and VASP agreed within 0.05 eV on a centre and 1 point on a share nine times in ten, but another choice of orbitals often changes a share by 10 to 60% of itself, and typically moves a centre by 0.1 eV, or by 0.3 for an early metal's d and 0.7 for a metal's p."}, "notes": ["Our DFT code projects the states on free atoms' orbitals, made orthogonal by Löwdin's method, and our own script averages over energy, so counts and shares are approximate.", "A shell's centre is the mean energy of the middle 80% of its filled states, over all its element's atoms, and its marks are the means around their 10% and 90% points. Its count includes its share of the bonds, so a formally empty shell has one too.", "Energies are from the valence-band top, and states are counted down to −17 eV. A shell may have gaps between its marks, so its centre is a mean and needn't be a level. Weight in a distant band can pull a mark far out, and the centre too.", "The shares of the highest filled and the lowest empty state are means over any states that are degenerate with them. Those within 0.3 eV can differ, since a flatter band nearby can outweigh that state.", "The rest of the states lies in shells that aren't named, such as most elements' outer s, or in no orbital, as between the atoms.", "These states are calculated without spin–orbit coupling, which would split Te 5p.", "The remaining notes are on the crystal's structure and ground state.", "The gap in r²SCAN+rVV10 is typically 20 to 30% too narrow, by our tests."], "values": {"filled_shells": {"Ga 4s": {"electrons_per_atom": 1.2, "centre_eV": -6.35, "lower_mark_eV": -10.7, "upper_mark_eV": -2.7}, "Ga 4p": {"electrons_per_atom": 1.9, "centre_eV": null, "lower_mark_eV": null, "upper_mark_eV": -1.0}, "Al 3p": {"electrons_per_atom": 1.9, "centre_eV": null, "lower_mark_eV": null, "upper_mark_eV": -1.1}, "Te 5s": {"electrons_per_atom": 1.7, "centre_eV": -11.09, "lower_mark_eV": -12.1, "upper_mark_eV": -6.3}, "Te 5p": {"electrons_per_atom": 4.2, "centre_eV": -2.65, "lower_mark_eV": -5.6, "upper_mark_eV": -1.0}}, "shares_within_0.3_eV_of_the_valence_band_top_percent": {"Te 5p": 65, "Ga 4p": 17, "Al 3p": 7, "Ga 4s": 5, "Te 5s": 2, "the rest": 4}, "shares_within_0.3_eV_of_the_conduction_band_bottom_percent": {"Te 5p": 33, "Ga 4s": 30, "Ga 4p": 14, "Al 3p": 9, "Te 5s": 5, "the rest": 9}, "shares_of_the_highest_filled_state_percent": {"Te 5p": 64, "Ga 4p": 17, "Al 3p": 8, "Ga 4s": 5, "Te 5s": 2, "the rest": 4}, "shares_of_the_lowest_empty_state_percent": {"Ga 4s": 32, "Te 5p": 32, "Ga 4p": 15, "Te 5s": 9, "Al 3p": 7, "the rest": 5}}, "structure": {"cell": {"a": 17.788, "b": 4.083, "c": 10.621, "beta": 106.38}, "sites": [["Ga", "4i", 0.0637, 0, 0.081], ["Ga", "4i", 0.2614, 0, 0.6909], ["Al", "4i", 0.3658, 0, 0.5793], ["Te", "4i", 0.0401, 0, 0.3223], ["Te", "4i", 0.3384, 0, 0.3226], ["Te", "4i", 0.345, 0, 0.9446]], "relaxed_in": "r²SCAN+rVV10", "starting_structure": "a calculated one from the Open Quantum Materials Database"}, "ground_state": {"method": "r²SCAN+rVV10", "program": "our DFT code", "energy_above_hull_meV_per_atom": 0, "magnetic_order": "none"}, "notes_on_the_results": {"notes": ["Part of Ga 4p lies far down, among the s bands, which pull its lower mark down to −11.3 eV, and can pull its centre too, which comes out at −3.85 eV, so neither is given as a value.", "Part of Al 3p lies far down, among the s bands, which pull its lower mark down to −11.5 eV, and can pull its centre too, which comes out at −4.31 eV, so neither is given as a value."]}, "run_times": {"this_property": ["Our DFT code, r²SCAN+rVV10 single point with density of states (12 atoms, 147 k-points, 1,176-point k-mesh for the density of states): 64 s on 16 vCPUs (AMD EPYC)."]}}